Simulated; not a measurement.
{"formula": "CoO2", "space_group": "Pnma", "property": "refractive index and optical absorption", "method": {"name": "r²SCAN+U by independent particles, moved to HSE06's gap, without excitons, local fields, phonons or spin–orbit coupling", "program": "dft", "known_error": "We have no test on magnets, and in our tests on 54 other crystals with direct gaps over 1.2 eV, it missed the refractive index measured below the gap by 3% on average."}, "notes": ["The onsets share the error of HSE06's gap. In our tests on 44 magnetic insulators of 3d metals, HSE06 missed the measured gap, mostly an edge of absorption, by 0.7 eV on average, and was usually too wide.", "Coordinates of k are in the reciprocal axes of the conventional cell.", "The remaining notes are on the crystal's structure and ground state.", "In our tests on oxides, the gap in r²SCAN with a U missed measured ones by 0.5 eV on average, and was about as often too wide as too narrow.", "r²SCAN+U can choose the wrong magnetic order, or give one to a crystal that really has none."], "caution": "Some of these results are doubtful; see the notes after them.", "structure": {"cell": {"a": 8.225, "b": 2.835, "c": 9.845}, "sites": [["Co", "4c", 0.0567, 0.25, 0.1149], ["Co", "4c", 0.0836, 0.25, 0.6027], ["O", "4c", 0.0829, 0.25, 0.9297], ["O", "4c", 0.3014, 0.25, 0.6474], ["O", "4c", 0.3843, 0.25, 0.9809], ["O", "4c", 0.4715, 0.25, 0.2142]], "relaxed_in": "r²SCAN+U (U = 2.3 eV on Co)", "starting_structure": "a calculated one from the Materials Project"}, "values": {"refractive_index_at_long_wavelengths": 3.14, "electronic_permittivity": 9.85, "refractive_index_at_589_nm": 3.99, "refractive_index_at_589_nm_by_polarisation": {"along a": 4.1, "along b": 3.78, "along c": 4.13}, "birefringence_at_long_wavelengths": 0.064, "birefringence_at_589_nm": 0.353, "abbe_number": null, "onset_of_direct_absorption_at_1_per_μm_eV": 1.83, "onset_above_band_gap_eV": 0.16, "onset_of_direct_absorption_at_10_per_μm_eV": 1.96, "direct_absorption_at_589_nm_per_μm": 23, "efficiency_of_an_ideal_solar_cell_0.5_μm_thick_by_direct_absorption_percent": 23.7}, "ground_state": {"method": "r²SCAN+U", "program": "dft", "energy_above_hull_meV_per_atom": 180, "magnetic_order": "antiferromagnetic"}, "notes_on_the_results": {"notes": ["Every transition is moved up by 1.08 eV, which makes the least direct gap 1.79 eV, as in HSE06. The band gap in HSE06 is 1.66 eV, and without phonons nothing is absorbed between the two.", "The transition across r²SCAN+U's least direct gap, at a point near k = (0, 0.22, 0), is weak: its Kane energy 2|p|²/m is 0.02 eV, as a mean over polarisations (0.00 along a, 0.00 along b and 0.06 along c). The first transition at that point whose mean Kane energy is 1 eV or more lies 2.97 eV higher.", "Some polarisation reaches 1 per μm at 1.79 eV, and at 1.92 eV all of them do, a spread of 0.12 eV. By axis, it is first reached at 1.87 eV along a, 1.92 eV along b and 1.79 eV along c.", "Up to 9 eV, the mean ε₂, smoothed by 0.1 eV, has peaks of 9.2 at 2.7 eV and 13 at 4.8 eV.", "Light of 589 nm lies above the direct gap, so the index there is the real part of a complex one, which we haven't tested and which can change fast with the wavelength. The mean index doesn't rise from 656 nm to 486, where it is 4.16 and 3.65, so it has no Abbe number.", "Sunlight (AM1.5G) offers 23.6 mA/cm² above the band gap of 1.66 eV, of which a film 500 nm thick on a mirror, with no reflection at its front, absorbs 18.9 by direct transitions. With only the radiative loss of a perfect absorber with that gap, a film's efficiency would be 23.7%. That is as uncertain as the absorption near the edge.", "The shift exceeds the gap that it corrects, so the strength of the absorption near the edge is uncertain. Where that absorption is strong, the index is uncertain too, even at long wavelengths. In a magnet one shift for all transitions is crude, and those within an ion's own shell, which colour many such crystals, are missing.", "The remaining notes are on the crystal's structure and ground state.", "Another structure of this formula, one from our own calculations in space group Pnnm, lies 52 meV per atom below the crystal.", "Another structure of this formula, in space group C2/m, lies 29 meV per atom below the crystal."]}, "run_times": {"this_property": ["HSE06 single point with band energies (24 atoms, 48 k-points, bands at 7 k-points, spin-polarised): 3.8 min on 16 vCPUs (Intel Xeon).", "r²SCAN+U single point with independent-particle optics (24 atoms, 240 k-points, 120-point k-mesh for the optics, 214 bands, k·p interpolation between the k-points, spin-polarised): 74 s on 16 vCPUs (AMD EPYC).", "r²SCAN+U single point with independent-particle optics (24 atoms, 240 k-points, 1 k-point for the optics, 70 empty bands, spin-polarised): 1.8 min on 16 vCPUs (AMD EPYC).", "Together these used 1.8 vCPU-hours."]}}